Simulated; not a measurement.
{"formula": "BaGeTeO6", "space_group": "P-31c", "property": "lattice thermal conductivity", "of": {"temperature_K": 300}, "method": {"name": "the phonons' Boltzmann equation with three-phonon, four-phonon and isotope scattering, and wave-like tunnelling between branches, on forces from r²SCAN", "program": "The DFT code, phono3py 4.13 and FourPhonon 1.3, with our own scripts for the force constants", "known_error": "In our test of r²SCAN near 300 K on 44 crystals that are bonded in three dimensions, it lay typically 13% above single crystals' measured values and 50% above polycrystals', and one in ten was off by a factor of 2."}, "notes": ["The crystal is taken as perfectly ordered, and any mixing of its elements on one kind of site, as in a solid solution, would usually lower the conductivity, and greatly if their masses differ widely.", "The conductivity is a mean over directions, for the perfect lattice as it is at 0 K, whether or not that survives to this temperature.", "The force constants were fitted to the forces in 78 randomly displaced supercells, with Born charges found by perturbation theory with r²SCAN.", "The strongest bonds set the cubic forces' share, which says little of a loosely held atom.", "The carriers' medians are weighted by the heat that each mode carries, and that of the free path needn't be the product of the other two. These medians follow whichever modes still carry the heat, so more scattering can raise them.", "The carriers' speed along a direction is only its part that way, and the figures that name no direction are of the mean.", "Branches are counted from the lowest at each wavevector.", "The phonons' mesh has 405 wavevectors, and a listed mode's share of the heat is that of all its equivalent wavevectors together. The modes nearest Γ also stand for the longer waves that the mesh misses, so their shares, and those of the lowest frequencies, depend on the mesh.", "Tunnelling between branches is in the conductivity, and is left out of the shares of the heat and of the medians.", "Wavevectors q are in the reciprocal axes of the conventional cell.", "The values leave out spin–orbit coupling.", "The remaining notes are on the crystal's structure and ground state.", "The gap in r²SCAN is typically 20 to 30% too narrow, by our tests."], "caution": "Some of these results are doubtful; see the notes after them.", "structure": {"cell": {"a": 5.11, "c": 11.698}, "sites": [["Ba", "2b", 0, 0, 0], ["Ge", "2c", "1/3", "2/3", 0.25], ["Te", "2d", "2/3", "1/3", 0.25], ["O", "12i", 0.0039, 0.3886, 0.1572]], "relaxed_in": "r²SCAN", "starting_structure": "a calculated one from the Alexandria database"}, "values": {"conductivity_W_per_m_K": 8.1, "conductivity_by_axis_W_per_m_K": {"a": 9.9, "b": 9.9, "c": 4.5}, "isotopically_pure_conductivity_W_per_m_K": 8.2, "conductivity_in_100_nm_grains_W_per_m_K": 5.8, "conductivity_by_axis_within_one_100_nm_grain_W_per_m_K": {"a": 7.2, "b": 7.2, "c": 2.9}, "frequency_below_which_heat_is_carried_in_100_nm_grains_cm-1": {"50%": 85, "90%": 297}, "percent_of_heat_by_the_lowest_three_branches_in_100_nm_grains": 32, "lattice_thermal_diffusivity_mm2_per_s": 3.9, "isochoric_heat_capacity_MJ_per_m3_K": 2.07, "heat_carriers": {"median_free_path_nm": 25, "median_speed_km_per_s": 2.7, "median_lifetime_ps": 11, "percent_of_heat_capacity_that_carries_half_the_heat": 3.2}, "heat_carriers_along_the_best_direction": {"median_speed_km_per_s": 2.1, "median_lifetime_ps": 11, "percent_of_heat_capacity_that_carries_half_the_heat": 2.1}, "heat_carriers_along_the_worst_direction": {"median_speed_km_per_s": 2.1, "median_lifetime_ps": 16, "percent_of_heat_capacity_that_carries_half_the_heat": 0.59}, "frequency_below_which_heat_is_carried_cm-1": {"50%": 70, "90%": 272}, "percent_of_heat_by_frequency_cm-1": {"0 to 50": 20, "50 to 100": 45, "100 to 150": 11, "150 to 200": 9, "200 to 250": 2, "250 to 300": 5, "300 to 350": 4, "over 350": 3}, "percent_of_heat_by_branch": {"1": 12, "2": 14, "3": 16, "4": 10, "5": 9, "6": 5, "7 to 54": 34}, "modes_that_carry_the_most_heat": [{"branch": 3, "at": "q = (1/9, 0, 0)", "equivalent_wavevectors": 6, "frequency_cm-1": 53, "speed_km_per_s": 5.9, "lifetime_ps": 39, "percent_of_heat": 8.1}, {"branch": 4, "at": "q = (1/9, 0, 1/5)", "equivalent_wavevectors": 12, "frequency_cm-1": 57, "speed_km_per_s": 5.5, "lifetime_ps": 21, "percent_of_heat": 6.1}, {"branch": 3, "at": "q = (0, 0, 1/5)", "equivalent_wavevectors": 2, "frequency_cm-1": 27, "speed_km_per_s": 4.7, "lifetime_ps": 110, "percent_of_heat": 3.2}, {"branch": 2, "at": "q = (1/9, 0, 1/5)", "equivalent_wavevectors": 12, "frequency_cm-1": 32, "speed_km_per_s": 3.4, "lifetime_ps": 26, "percent_of_heat": 2.9}, {"branch": 1, "at": "q = (1/9, 0, 1/5)", "equivalent_wavevectors": 12, "frequency_cm-1": 29, "speed_km_per_s": 3.1, "lifetime_ps": 30, "percent_of_heat": 2.7}, {"branch": 5, "at": "q = (1/9, 0, 2/5)", "equivalent_wavevectors": 12, "frequency_cm-1": 68, "speed_km_per_s": 4.4, "lifetime_ps": 10, "percent_of_heat": 1.5}, {"branch": 2, "at": "q = (1/9, 0, 2/5)", "equivalent_wavevectors": 12, "frequency_cm-1": 45, "speed_km_per_s": 2.8, "lifetime_ps": 25, "percent_of_heat": 1.5}, {"branch": 2, "at": "q = (1/9, 0, 0)", "equivalent_wavevectors": 6, "frequency_cm-1": 31, "speed_km_per_s": 3.6, "lifetime_ps": 18, "percent_of_heat": 1.4}], "heat_capacity_weighted_anharmonic_linewidth_percent_of_frequency": 1.1, "cubic_forces_at_classical_thermal_displacements_percent_of_harmonic": 12, "four_phonon_percent_of_heat_carrying_phonons_scattering": 5, "tunnelling_percent_of_conductivity": 3}, "ground_state": {"method": "r²SCAN", "program": "dft", "energy_above_hull_meV_per_atom": 0, "magnetic_order": "none"}, "notes_on_the_results": {"notes": ["The conductivity would be 5% higher without four-phonon scattering, and 1% lower in the relaxation-time approximation.", "Our own correction for the longest sound waves, which phono3py's mesh samples poorly, gives 10% of the conductivity.", "The grains' walls are taken to scatter every phonon. The conductivity in grains includes 0.27 W/(m K) of tunnelling, which was calculated again with the walls' scattering added to the modes' widths. The values by axis within one grain include tunnelling.", "Tunnelling isn't calculated again for the mean values without four-phonon scattering and with one isotope of each element, but is held at 0.27 W/(m K).", "By the fitted force constants, the lowest optical mode at Γ is 58 cm⁻¹, moving the atoms mostly perpendicular to c, with 43% of its kinetic energy on Te, 33% on O and 24% on Ge; and the lowest mode of the waves that double the cell, at A, is 36 cm⁻¹, moving the atoms mostly perpendicular to c, with 31% of its kinetic energy on Te, 29% on Ba, 23% on O and 17% on Ge. Under 40 cm⁻¹ the fit can be off by tens of cm⁻¹, and can hide a weak instability. A mode can be low because its atoms are heavy, so these shares needn't show which atom is held most loosely.", "A separate calculation of its harmonic spectrum, by frozen waves, found no imaginary mode at its own wavevectors."]}, "run_times": {"this_property": ["Drawing of randomly displaced supercells: 1 s on 4 vCPUs (AMD EPYC).", "r²SCAN single point, 50 runs: from 13 s (54 atoms, 3 k-points) to 36 s (90 atoms, 2 k-points) on 4 vCPUs, summing to 19 min.", "r²SCAN single point, 32 runs: from 7 s (72 atoms, 4 k-points) to 21 s (90 atoms, 2×2×2 k-mesh) on 16 vCPUs (AMD EPYC), summing to 5.7 min.", "r²SCAN DFPT permittivity and Born charges with their ground state (18 atoms, 48 k-points, further k-points of its own for the field's response): 23 s on 16 vCPUs (AMD EPYC).", "phono3py and FourPhonon, phonon Boltzmann transport with three-phonon scattering and randomly sampled four-phonon processes, after a fit of force constants to given forces (18 atoms, 405 three-phonon q-points): 4.3 min on 16 vCPUs (AMD EPYC).", "Together these used 4.0 vCPU-hours."]}}